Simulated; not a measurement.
{"fragment": "SiH4", "formula": "SiH4", "covered_by": "N(CH3)2*, 5 in the cell, or 4.0 a nm²", "face": "tetragonal MoSi₂(112)", "about": "Part of a network of reactions for the thermal atomic layer deposition of MoSi2 on itself. The slab was cut from the crystal at rev-vdW-DF2's lattice (a = 3.215, c = 7.867 Å), and is 8.3 Å thick, with its lowest 57% of atoms held and Si outermost. In rev-vdW-DF2 it had the lowest surface energy of 19 endings of 9 low-index faces that aren't polar, each in its smallest cell, at chemical potentials midway between those of the film's equilibria with its two neighbouring solids. In rev-vdW-DF2's tests of this slab with Cl, CO and an adatom, a finer k-mesh than the energies' moved an energy of adsorption by up to 0.02 eV (1.8%), a wider cell (where the site was the same) by 0.03 eV (2.3%), and more held layers by 0.09 eV (7.4%), where the percentages are of those energies' mean size. Its outer atoms shift off their symmetric places, in patterns that lie within 0.02 eV a cell of one another. The film is taken to be this form of the crystal, though it may grow in another, or be amorphous.", "method": "Plane-wave PAW DFT in our DFT code. rev-vdW-DF2 made the structures and vibrations, from starts that learned potentials proposed, and r²SCAN+rVV10, optB88-vdW and RPBE are single points on those structures. optB88-vdW is close kin to rev-vdW-DF2, so their agreement shows little. RPBE has no dispersion, so it binds large fragments too weakly, to the slab and to each other. A star marks what is adsorbed. Energies are electronic, with no zero-point energy unless they say so. PET-MAD ran with D3 dispersion. The slab is Mo24Si60, with its lowest 48 atoms held, in a cell of 1.24 nm² by 27.5 Å, with a dipole correction. Its k-mesh is 2×2 shifted for structures and 3×3 for energies, which are extrapolated from a Gaussian smearing of 0.2 eV. Each energy had a search for lower electronic states. rev-vdW-DF2's also tested for a magnet, and the other methods have spin only where it found one. In a bond or a structure the slab's atoms are marked (s) and the layer's (l), and z is from the slab's highest atom under the layer alone. Atoms count as bonded within 1.22 times the sum of their covalent radii plus 0.1 Å, and hollows of different stacking aren't told apart. Wavenumbers are with the slab held still, so by the reduced mass the stretch of a bond to one of its atoms is too low, by up to about half where that atom is much the lighter. The layer is held still too, so the stretch of a heavy atom's bond to one of its light atoms can be several times too low. The layer's copies are spectators, and whatever the equation names is added to them. Every structure has that same count, which stay whole on the slab but are arranged anew, and its energy is taken against the layer alone, as its own search arranged it, which needn't be the lowest way. What is added can squeeze the spectators into the rest of a small cell, which can cost more than on a wide face at this coverage. Only a metal atom that is added, bare or in a complex, may bond to spectators, and not if one of its ligands is their like. Any other bond to one counts as another species, and so as another step. Whether such a layer would form, or last at a process's temperature, isn't tested here.", "the_layer_alone_in_rev-vdW-DF2": {"copies_by_their_bonds": {"N to 1 Si": 5}}, "known_errors": ["Against 9 binding energies of H, O and small molecules on Ru, Rh and Ir, derived from measurements, the mean absolute error was 0.33 eV (29% of the mean size) in rev-vdW-DF2, 0.49 (43%) in r²SCAN+rVV10, 0.33 (29%) in optB88-vdW and 0.29 (25%) in RPBE. In rev-vdW-DF2, all of them were too strong. RPBE's error is mostly that of NH₃ and two alkanes, which it binds too weakly or not at all. In rev-vdW-DF2, 7 differences between them of over 0.2 eV (0.61 on average) were 25% off, and 100% had the right sign. So rev-vdW-DF2 missed our pass mark (0.2 eV and 25%, with differences under 50% off and 85% right in sign). Trends between faces are barely tested. No measured case had a halogen, a precursor or a large ligand, or was on Mo or a compound.", "That check is of clean faces. Among spectators only two values were checked, water's binding among O on Ru and CO's barrier to burning among O on Rh (with 0.44 of a layer, against the measured 0.5), and the mean absolute error was 0.18 eV (20% of the mean size) in rev-vdW-DF2, 0.33 (37%) in r²SCAN+rVV10, 0.18 (21%) in optB88-vdW and 0.27 (30%) in RPBE. These are too few for a pass.", "A lower arrangement may exist. A fragment that is no step's reactant has seldom had such a start.", "Of 161 random states and tops on covered faces, a search twice as long from another seed found one lower by over 0.1 eV for 29 (18%), by 1.12 eV at most, and only a higher one for 25. It found one for 1 of the 2 that had none.", "In 14 random cases with no spin in the narrower cells, VASP's r²SCAN+rVV10 gave the saddles' heights over their two ends within 0.008 eV of this program's on average (1.0% of their mean size), and 0.04 eV at worst."], "search": "The learned potential PET-MAD relaxed 56 starts, and then 32 changes to the lowest. The starts brought the free molecule down onto the layer or into a hole in it, or took its poses from the clean face, so a lower form may lie behind a barrier. Another learned potential relaxed the lowest again. DFT relaxed 5 of the proposed structures.", "reaction": "SiH4(g) → SiH4*", "its_energy_eV": {"covered": {"rev-vdW-DF2": -0.24, "r²SCAN+rVV10": -0.25, "optB88-vdW": -0.32, "RPBE": 0.18, "range": "0.50 eV, 202% of their mean size (0.08 eV without RPBE)", "signs": "differ, but only by RPBE's"}, "clean": {"rev-vdW-DF2": -0.23, "r²SCAN+rVV10": -0.22, "optB88-vdW": -0.28, "RPBE": 0.1}}, "rise_from_the_clean_face_eV": {"rev-vdW-DF2": -0.01, "r²SCAN+rVV10": -0.03, "optB88-vdW": -0.05, "RPBE": 0.07, "range": "0.12 eV, of values near zero (0.04 eV without RPBE)", "signs": "differ, but only by RPBE's"}, "in_rev-vdW-DF2": {"bonded": "it lies clear of the slab", "bonded_on_the_clean_face": "no bond to the slab", "bonds_to_the_slab_Å": "none, and the nearest contact is 3.14 Å", "own_bonds_Å": {"Si1–H2": 1.49, "Si1–H3": 1.49, "Si1–H4": 1.49, "Si1–H5": 1.49}, "bader_charge_e": -0.0, "bader_charges_e": {"Si1": 2.62, "H2": -0.66, "H3": -0.66, "H4": -0.65, "H5": -0.65}, "work_function_eV": {"the_layer_alone": 3.76, "with_it": 3.79}, "wavenumbers_cm-1": "47 52 61 90 142 185 875 881 883 942 946 2143 2169 2175 2177", "to_the_nearest_spectators_Å": ["Si1–H(l) 3.10", "Si1–H(l) 3.38", "Si1–C(l) 3.67"], "structure_Å": "Si1 0.00 0.00 4.40; H2 1.42 -0.09 4.83; H3 -0.78 -1.11 5.01; H4 -0.07 -0.10 2.91; H5 -0.57 1.31 4.84; H(l) 0.98 -2.49 2.82; H(l) -1.77 1.88 2.22; C(l) 2.14 2.24 2.43"}, "run_times": ["a search for a fragment's layers with the learned potential PET-MAD (165 atoms): 3,953 s on 16 vCPUs (AMD EPYC).", "anneals by molecular dynamics, and relaxations with a learned potential, and not DFT (129 atoms): 100 s on one shared H100.", "relaxations with a learned potential, and not DFT, 2 runs (129 to 134 atoms): 2 s each on one shared H100.", "rev-vdW-DF2 relaxation of a slab in our DFT code, 9 runs (129 to 134 atoms): 160 to 827 s each on 16 vCPUs (AMD EPYC, Intel Xeon).", "rev-vdW-DF2 single point on a slab in our DFT code, with a search for lower electronic states, 4 runs (129 to 134 atoms): 46 to 996 s each on 16 vCPUs (AMD EPYC, Intel Xeon).", "a search for a fragment's poses with the learned potential PET-MAD (89 atoms): 135 s on 16 vCPUs (AMD EPYC).", "a search for a fragment's poses among spectators with the learned potential PET-MAD (134 atoms): 537 s on 16 vCPUs (AMD EPYC).", "r²SCAN+rVV10 single point on a slab in our DFT code, with a search for lower electronic states, 2 runs (129 to 134 atoms): 141 to 594 s each on 16 vCPUs (AMD EPYC, Intel Xeon).", "optB88-vdW single point on a slab in our DFT code, with a search for lower electronic states, 2 runs (129 to 134 atoms): 141 to 152 s each on 16 vCPUs (Intel Xeon).", "RPBE single point on a slab in our DFT code, with a search for lower electronic states, 2 runs (129 to 134 atoms): 55 s each on 16 vCPUs (AMD EPYC).", "rev-vdW-DF2 force constants of an adsorbate by finite differences in our DFT code (134 atoms): 556 s on 16 vCPUs (Intel Xeon)."]}